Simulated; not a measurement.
{"formula": "C22H34Cu2I2O4S4", "space_group": "C2/m", "property": "point defect", "of": {"defect": "N on O's site"}, "method": {"name": "r²SCAN+rVV10 supercell at one k-point, searched from several starting structures in PBEsol, corrected for its size, and set against HSE06's band edges", "program": "VASP 6.6.1, with our DFT code for the band edges and the permittivity, and pydefect 0.10.1 for the correction", "known_error": "Twenty-four acceptors' levels were 0.26 eV from measured ones on average, and mostly too deep; formation energies were 0.5 eV off for Schottky and Frenkel pairs, nearly all in halides, and a like calculation of neutral oxygen vacancies was 0.8 eV off."}, "notes": ["Charges from +1 to −1 were calculated, in a supercell of 136 atoms whose images lie 10.2 Å apart. There, at one mean-value k-point, away from Γ, VASP relaxed nine defect structures with PBEsol, and then, with r²SCAN+rVV10, the best at each charge that the defect held. A relaxation stops, often at its first step in the second functional, once it is predicted to gain under 4 meV more in the first or 8 meV in the second, and that gain is counted. One that runs out of steps may have up to 50 meV left. The size correction (after Kumagai and Oba) uses a static permittivity of 3.4 to 3.9 by axis.", "Only the nearest neighbours are listed, so longer bonds may be left out.", "The remaining notes are on the crystal's structure and ground state.", "r²SCAN binds monovalent Cu in halides too weakly against divalent Cu and the metal, by 0.3 to 0.5 eV for each Cu atom in our tests against measurement. So it makes the real CuCl, CuBr and CuI unstable, and halides with less Cu too stable.", "r²SCAN+rVV10 puts Cu's and Ag's filled d levels too high, so such a compound's gap is typically 0.6 to 1.1 eV too narrow, and can close."], "caution": "Some of these results are doubtful; see the notes after them.", "values": {"stable_charges": null, "transition_levels": null, "formation_energy_with_fermi_level_at_valence_band_top_eV": null, "formation_energy_with_fermi_level_in_mid_gap_eV": null}, "structure": {"cell": {"a": 8.159, "b": 18.673, "c": 9.286, "beta": 106.4}, "sites": [["Cu", "4i", 0.1692, 0, 0.5552], ["H", "4g", 0, 0.3685, 0], ["H", "8j", 0.0825, 0.1491, 0.1324], ["H", "8j", 0.0846, 0.3668, 0.7806], ["H", "8j", 0.102, 0.4439, 0.6772], ["H", "8j", 0.0769, 0.1559, 0.627], ["H", "8j", 0.1932, 0.1954, 0.0208], ["H", "8j", 0.2156, 0.2389, 0.3716], ["H", "8j", 0.159, 0.2628, 0.7567], ["H", "8j", 0.2095, 0.1305, 0.8027], ["C", "4g", 0, 0.4267, 0], ["C", "8j", 0.01, 0.4624, 0.8708], ["C", "8j", 0.0252, 0.418, 0.7414], ["C", "8j", 0.0806, 0.1972, 0.0637], ["C", "8j", 0.2361, 0.265, 0.272], ["C", "8j", 0.2087, 0.1578, 0.6984], ["O", "8j", 0.086, 0.2608, 0.1493], ["S", "8j", 0.1765, 0.3974, 0.4017], ["I", "4i", 0.0266, 0, 0.2598]], "relaxed_in": "r²SCAN+rVV10", "starting_structure": "a measured one from the Crystallography Open Database"}, "ground_state": {"method": "r²SCAN+rVV10", "program": "our DFT code", "energy_above_hull_meV_per_atom": 147, "magnetic_order": "none"}, "notes_on_the_results": {"notes": ["The band edges are HSE06's, by our DFT code, 3.6 eV apart. Aligned by the mean electrostatic potential, HSE06's valence-band top lies 0.68 eV below r²SCAN+rVV10's, and its conduction-band bottom 0.36 eV above r²SCAN+rVV10's, whose gap is 2.54 eV with the supercell's settings. These values leave out spin–orbit coupling, which narrows the ground state's gap by 0.05 eV. Unless it is said below, a deep level stays put while those edges move, so its depth changes by that edge's shift.", "The defect's levels aren't settled, since at a charge of +1 a run didn't finish or didn't settle.", "The study goes on without counting those runs of the defect, so none of the numbers below is settled. As the Fermi level rises through the gap, the defect's charge goes from 0 to −1. (0/−1) lies 2.51 eV above the valence-band top and 1.08 eV below the conduction-band bottom. A missing state could only deepen the acceptor level.", "At a charge of −1, it has 2 C at 1.42 Å, where O had 2 C at 1.42 Å. At a charge of 0, with one unpaired electron and 74% of the atoms' spin on one N, it has 2 C at 1.44 Å, where O had 2 C at 1.42 Å.", "Formation energy, not settled: 2.19 eV with the Fermi level in mid-gap (2.19 eV at the valence-band top and 1.11 eV at the conduction-band bottom), with chemical potentials, counted from the elements at 0 K, of −1.80 eV for N and −2.63 eV for O, in equilibrium with elemental C, solid CH₄ from the Materials Project, solid (H₃O)I·2H₂O (structure by analogy) and solid NH₄I₃ from the Materials Project. By these energies the crystal can't form from H₂, I₂ and O₂ at 1000 K and 1 bar (−0.71 eV for H, −1.06 eV for I and −1.10 eV for O), so, of the growths that its competing phases allow, the one that needs the least of those gases is taken, whether or not it is the best. These energies put the crystal 147 meV per atom above its competing phases of other formulas, so it is taken as level with them, which narrows the chemical potentials' range or fixes them.", "At a charge of −1 the defect can capture a hole from the valence-band top, which frees 2.51 eV. Its luminescence isn't settled, since its levels aren't, so these numbers are only for information. The atoms then move, by 2.9 amu^½ Å in mass-weighted distance, and give 0.37 eV to phonons, so the emission peaks at 2.14 eV. Of that relaxation, 0.06 eV is the correction for the cell's size, mostly for the ions' polarisation beyond it. The motion and its forces are only those within the cell. By the forces that set off that motion, the phonons' mean energy is 134 meV, and so the Huang–Rhys factor is 2.8. That makes the band 0.53 eV wide at half its height in the cold, and 0.53 eV at 300 K. The two states' parabolas cross 3.1 eV up, which is the classical barrier to capture without light. Any error in HSE06's gap passes into these energies.", "At a charge of +1 at least one starting structure didn't settle, or rearranged the whole cell, and is left out."]}, "run_times": {"this_property": ["Our DFT code, r²SCAN single point, 2 runs (68 atoms): 10 s (20 k-points) and 17 s (60 k-points) on 16 vCPUs (AMD EPYC).", "Our DFT code, r²SCAN single point with band energies, 4 runs (68 atoms): from 12 s (20 k-points, bands at 10 k-points) to 24 s (20 k-points, bands at 31 k-points) on 16 vCPUs, summing to 70 s.", "Our DFT code, HSE06 single point with band energies (68 atoms, 20 k-points, bands at 1 k-point): 4.9 min on 32 vCPUs (Intel Xeon).", "Our DFT code, r²SCAN DFPT Γ-point phonons, permittivity and Born charges with their ground state (68 atoms, 24 k-points, further k-points of its own for the field's response): 6.0 min on 16 vCPUs (Intel Xeon).", "pydefect, finite-size charge corrections, 7 runs: 2 to 4 s each on 4 vCPUs, summing to 19 s.", "Its runs, timed or not, include those on the perfect crystal, and any on an element, but not those behind its hull of competing phases."]}}